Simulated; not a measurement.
{"formula": "VNi4Zn3", "space_group": "P4/mmm", "property": "magnetic ground state among collinear orders", "method": {"name": "r²SCAN", "program": "dft", "known_error": "On metals of V to Ni other than oxides and halides in our tests, it told rightly whether a magnet has a net moment or is an antiferromagnet in 82 of 96, made strong magnets' net moments 14% too large on average, and gave moments to 13 of 22 that have no magnetic order. Its competing phases and elements may have used one too. Put on one zero, their energies agreed within 0.13 meV per atom in nine of ten, but about one magnetic run in fifty ended in another state."}, "structure": {"cell": {"a": 2.608, "c": 13.614}, "sites": [["V", "1a", 0, 0, 0], ["Ni", "2h", 0.5, 0.5, 0.1272], ["Ni", "2h", 0.5, 0.5, 0.3763], ["Zn", "1b", 0, 0, 0.5], ["Zn", "2g", 0, 0, 0.2535]], "relaxed_in": "r²SCAN", "starting_structure": "a calculated one from the Alexandria database"}, "values": {"magnetic_order": "none", "kind_of_order_is_decided_in_this_method": true, "net_moment_μB_per_formula_unit": 0.0}, "ground_state": {"method": "r²SCAN", "program": "dft", "energy_above_hull_meV_per_atom": 11}, "notes_on_the_results": {"notes": ["No lower state came from starting with parallel or opposed spins. The relaxation ended with a net 0.05 μB in its cell of 8 atoms, which counts as only a trace, so the final run had no spin."]}}